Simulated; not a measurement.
{"formula": "NiSnF6", "space_group": "R-3", "property": "lattice thermal conductivity", "of": {"temperature_K": 300}, "method": {"name": "the phonons' Boltzmann equation with three-phonon, four-phonon and isotope scattering but none by spins, and wave-like tunnelling between branches, on forces from r²SCAN+U", "program": "The DFT code, phono3py 4.13 and FourPhonon 1.3, with our own scripts for the force constants", "known_error": "In our test of r²SCAN near 300 K on 44 crystals that are bonded in three dimensions, it lay typically 13% above single crystals' measured values and 50% above polycrystals', and one in ten was off by a factor of 2. None of those was a metal or a magnet, or held hydrogen."}, "notes": ["The crystal is taken as perfectly ordered, and any mixing of its elements on one kind of site, as in a solid solution, would usually lower the conductivity, and greatly if their masses differ widely.", "The conductivity is a mean over directions, for the perfect lattice as it is at 0 K, whether or not that survives to this temperature.", "The force constants were fitted to the forces in 84 randomly displaced supercells, with Born charges found by perturbation theory with PBEsol+U, on the crystal as relaxed in that, with a U of 6.2 eV on Ni.", "The forces are those of the antiferromagnetic state that was calculated, at 0 K. Heat that the spins carry is left out, and so is their scattering of phonons. That scattering would lower the lattice's part, above all where the spins are disordered. In our test at 300 K, MnF₂, MnO and MnTe, and NiO and Fe₂O₃ with a U, came out at 0.7 to 1.4 times their measured conductivities, but Cr₂O₃ at 3.4 times.", "The strongest bonds set the cubic forces' share, which says little of a loosely held atom.", "The carriers' medians are weighted by the heat that each mode carries, and that of the free path needn't be the product of the other two. These medians follow whichever modes still carry the heat, so more scattering can raise them.", "Branches are counted from the lowest at each wavevector.", "The phonons' mesh has 1,089 wavevectors, and a listed mode's share of the heat is that of all its equivalent wavevectors together. The modes nearest Γ also stand for the longer waves that the mesh misses, so their shares, and those of the lowest frequencies, depend on the mesh.", "Tunnelling between branches is in the conductivity, and is left out of the shares of the heat and of the medians.", "The grains' walls are taken to scatter every phonon. The values by axis within one grain have the bulk crystal's tunnelling.", "The heat capacity and the diffusivity too are the vibrations' alone.", "Wavevectors q are in the reciprocal axes of the conventional cell.", "The values leave out spin–orbit coupling.", "The remaining notes are on the crystal's structure and ground state.", "In our tests on five chlorides and bromides, the gap in r²SCAN with a U was up to 1.5 eV too narrow. We have tested no fluoride, whose gap may be several eV too narrow.", "r²SCAN+U can choose the wrong magnetic order, or give one to a crystal that really has none."], "values": {"conductivity_W_per_m_K": 7.3, "conductivity_by_axis_W_per_m_K": {"a": 6.2, "b": 6.2, "c": 9.3}, "isotopically_pure_conductivity_W_per_m_K": 7.3, "conductivity_in_100_nm_grains_W_per_m_K": 5.4, "conductivity_by_axis_within_one_100_nm_grain_W_per_m_K": {"a": 4.7, "b": 4.7, "c": 6.6}, "frequency_below_which_heat_is_carried_in_100_nm_grains_cm-1": {"50%": 73, "90%": 167}, "percent_of_heat_by_the_lowest_three_branches_in_100_nm_grains": 85, "lattice_thermal_diffusivity_mm2_per_s": 2.7, "isochoric_heat_capacity_MJ_per_m3_K": 2.65, "heat_carriers": {"median_free_path_nm": 23, "median_speed_km_per_s": 2.9, "median_lifetime_ps": 7.8, "percent_of_heat_capacity_that_carries_half_the_heat": 2.4}, "frequency_below_which_heat_is_carried_cm-1": {"50%": 63, "90%": 134}, "percent_of_heat_by_frequency_cm-1": {"0 to 25": 12, "25 to 50": 24, "50 to 75": 26, "75 to 100": 21, "100 to 125": 6, "125 to 150": 2, "150 to 175": 2, "175 to 200": 1, "200 to 225": 1, "over 225": 4}, "percent_of_heat_by_branch": {"1": 39, "2": 31, "3": 19, "4": 1, "5": 1, "6": 1, "7 to 24": 8}, "modes_that_carry_the_most_heat": [{"branch": 1, "at": "q = (1/11, 0, 0)", "equivalent_wavevectors": 6, "frequency_cm-1": 18, "speed_km_per_s": 3.8, "lifetime_ps": 69, "percent_of_heat": 5.1}, {"branch": 2, "at": "q = (1/11, 0, 0)", "equivalent_wavevectors": 6, "frequency_cm-1": 19, "speed_km_per_s": 3.6, "lifetime_ps": 52, "percent_of_heat": 3.6}, {"branch": 3, "at": "q = (1/11, 0, 0)", "equivalent_wavevectors": 6, "frequency_cm-1": 28, "speed_km_per_s": 4.8, "lifetime_ps": 20, "percent_of_heat": 2.4}, {"branch": 2, "at": "q = (0, 1/11, 1/3)", "equivalent_wavevectors": 6, "frequency_cm-1": 25, "speed_km_per_s": 3.2, "lifetime_ps": 42, "percent_of_heat": 2.3}, {"branch": 1, "at": "q = (0, 1/11, 1/3)", "equivalent_wavevectors": 6, "frequency_cm-1": 23, "speed_km_per_s": 2.5, "lifetime_ps": 47, "percent_of_heat": 1.5}, {"branch": 3, "at": "q = (0, 0, 1/3)", "equivalent_wavevectors": 2, "frequency_cm-1": 36, "speed_km_per_s": 4.4, "lifetime_ps": 30, "percent_of_heat": 1.4}, {"branch": 1, "at": "q = (1/11, 0, 1/3)", "equivalent_wavevectors": 6, "frequency_cm-1": 20, "speed_km_per_s": 1.9, "lifetime_ps": 66, "percent_of_heat": 1.3}, {"branch": 2, "at": "q = (1/11, 1/11, 1/3)", "equivalent_wavevectors": 6, "frequency_cm-1": 36, "speed_km_per_s": 3.7, "lifetime_ps": 20, "percent_of_heat": 1.1}], "heat_capacity_weighted_anharmonic_linewidth_percent_of_frequency": 2.5, "cubic_forces_at_classical_thermal_displacements_percent_of_harmonic": 19, "four_phonon_percent_of_heat_carrying_phonons_scattering": 12, "tunnelling_percent_of_conductivity": 4}, "structure": {"cell": {"a": 5.087, "c": 13.856}, "sites": [["Ni", "3a", 0, 0, 0], ["Sn", "3b", 0, 0, 0.5], ["F", "18f", 0.0021, 0.3675, 0.2492]], "relaxed_in": "r²SCAN+U (U = 2.4 eV on Ni)", "starting_structure": "a calculated one from the Materials Project"}, "ground_state": {"method": "r²SCAN+U", "program": "dft", "energy_above_hull_meV_per_atom": 0, "magnetic_order": "antiferromagnetic"}, "notes_on_the_results": {"notes": ["The conductivity would be 14% higher without four-phonon scattering, and 1% lower in the relaxation-time approximation.", "Our own correction for the longest sound waves, which phono3py's mesh samples poorly, gives 9% of the conductivity.", "Tunnelling isn't calculated again for the mean values without four-phonon scattering, with one isotope of each element and in grains, but is held at 0.32 W/(m K).", "By the fitted force constants, the lowest optical mode at Γ is 131 cm⁻¹, with 100% of its kinetic energy on F; and the lowest mode of the waves that double the cell, at q = (0, 1/2, 1), is 66 cm⁻¹, with 46% of its kinetic energy on Sn, 31% on F and 23% on Ni.", "A separate calculation of its harmonic spectrum, by frozen waves, found no imaginary mode at its own wavevectors."]}, "run_times": {"this_property": ["Drawing of randomly displaced supercells: 3 s on 4 vCPUs (AMD EPYC).", "r²SCAN+U single point, 88 runs (spin-polarised): from 13 s (48 atoms, 6 k-points) to 51 s (80 atoms, 2×2×2 k-mesh) on 16 vCPUs (AMD EPYC), summing to 38 min.", "PBEsol+U single point, 2 runs (16 atoms, spin-polarised): 9 s (49 k-points) and 20 s (196 k-points) on 4 vCPUs (AMD EPYC).", "PBEsol+U relaxation (16 atoms, 49 k-points, spin-polarised, 7 steps): 8 s on 16 vCPUs (AMD EPYC).", "PBEsol+U single point with band energies, 2 runs (16 atoms, 196 k-points, spin-polarised): 8 s (bands at 10 k-points) and 13 s (bands at 47 k-points) on 16 vCPUs (AMD EPYC).", "PBEsol+U DFPT permittivity and Born charges with their ground state (16 atoms, 49 k-points, spin-polarised): 63 s on 16 vCPUs (AMD EPYC).", "phono3py and FourPhonon, phonon Boltzmann transport with three-phonon scattering and randomly sampled four-phonon processes, after a fit of force constants to given forces (8 atoms, 1,089 three-phonon q-points): 3.5 min on 16 vCPUs (AMD EPYC).", "Together these used 11 vCPU-hours."]}}